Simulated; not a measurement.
{"formula": "Ta4W3Mn", "space_group": "P4/mmm", "property": "electric field gradients and quadrupole couplings", "method": {"name": "r²SCAN", "program": "dft", "known_error": "In our tests on 74 crystals, 83 quadrupole couplings of various elements lay typically 10% from the measured ones, and within 25% four times in five, though small ones can be far off."}, "notes": ["The gradients are for atoms at rest. Vzz is the tensor's principal value of largest size. A coupling is the size of eQVzz/h, for the isotope's tabulated quadrupole moment Q (Stone, IAEA, INDC(NDS)-0833, 2021). A site's number counts its element's sites in the structure's order.", "Spin–orbit coupling is left out, which can move the gradients at and beside Ta and W. In our tests it moved some heavy elements' by next to nothing, and Bi's in Bi₂Se₃ by over half.", "We haven't compared a gradient at W1 and W2 with measurement, so the known error doesn't cover it."], "caution": "Some of these results are doubtful; see the notes after them.", "values": {"sites": {"Ta1": {"Vzz_1e21_V_per_m2": 2.43, "asymmetry": 0.0, "isotope": "181Ta", "quadrupole_coupling_size_MHz": 186, "highest_NQR_line_MHz": 39.9}, "Ta2": {"Vzz_1e21_V_per_m2": null}, "W1": {"Vzz_1e21_V_per_m2": 2.08, "asymmetry": 0.0}, "W2": {"Vzz_1e21_V_per_m2": 4.2, "asymmetry": 0.0}, "Mn": {"Vzz_1e21_V_per_m2": -2.82, "asymmetry": 0.0, "Vzz_axis": "along c", "isotope": "55Mn", "quadrupole_coupling_size_MHz": 22.5, "highest_NQR_line_MHz": 6.76}}}, "structure": {"cell": {"a": 3.183, "c": 12.789}, "sites": [["Ta", "2g", 0, 0, 0.1282], ["Ta", "2g", 0, 0, 0.383], ["W", "1c", 0.5, 0.5, 0], ["W", "2h", 0.5, 0.5, 0.255], ["Mn", "1d", 0.5, 0.5, 0.5]], "relaxed_in": "r²SCAN", "starting_structure": "a calculated one from the Alexandria database"}, "ground_state": {"method": "r²SCAN", "program": "dft", "energy_above_hull_meV_per_atom": 37, "magnetic_order": "none"}, "notes_on_the_results": {"notes": ["In 10²¹ V/m², Vzz comes out as +0.02 (asymmetry 0.00) at Ta2. That isn't given as a value, since it changes much with the k-points.", "By Löwdin's projections, Mn's d orbitals hold 5.95 electrons, and dxy + dx²−y² − (dxz + dyz)/2 − dz² is −0.06, with z along the axis of Vzz. These counts move charge from anions to cations, so they compare only between sites with like neighbours, and to about 0.03 electron. A positive imbalance makes Vzz more positive, but uneven p orbitals, which aren't counted, often outweigh it.", "At Ta1, W1 and W2, a coarser mesh of k-points may change the gradient by up to a quarter, or by 0.04 × 10²¹ V/m² where it is small."]}, "run_times": {"this_property": ["r²SCAN single point with electric field gradients (8 atoms, 3,240 k-points): 15 s on 16 vCPUs (AMD EPYC).", "r²SCAN single point with electric field gradients (8 atoms, 1,452 k-points): 25 s on 4 vCPUs (AMD EPYC).", "r²SCAN single point (8 atoms, 676 k-points): 21 s on 4 vCPUs (AMD EPYC).", "Together these used 7.1 vCPU-minutes."]}}